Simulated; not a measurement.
{"series": "Fe between the atoms in monoclinic HfO2, at each charge, as a scatterer of heat", "what_changes": "the charge", "about": "These values are gathered from the members' own records, and the series may have further members that aren't given here. A pair of members is compared in the methods that have both. The methods disagree on it if two put it in opposite orders, each by more than any stated margin, and it's otherwise too close to tell if one is within that margin. Signs are counted likewise. A percentage is null where the mean size is within the margin. Agreement between methods doesn't show that they're right.", "quantities": [{"quantity": "the thermal resistivity that 1e20 defects per cm³ add at 300 K, in m K/kW", "methods_and_checks": ["Each value is from VASP's force constants in that method, our T-matrix for one defect, and phono3py's Boltzmann equation, with our own sum over the three lowest branches. HSE06 and PBEsol take part of their force constants from r²SCAN, so the three aren't independent. Scattering by free carriers is left out, and for dopants that give them the measured added resistivity is typically four times r²SCAN's. For other impurities r²SCAN's is typically off by a factor of 1.6, either way. Both missed our pass mark of 1.5. Defects nearly always lower the conductivity, so the tally of signs says little here."], "members": [{"member": "a charge of +3", "r²SCAN": 20.8, "HSE06": 20.3, "PBEsol": 20.9}, {"member": "a charge of +2", "r²SCAN": 14.1, "PBEsol": 15.5}], "agreement": {"all methods": {"on_each_member's_sign": {"agree": 2, "disagree": 0}, "on_each_pair's_order": {"agree": 1, "disagree": 0}}, "PBEsol against r²SCAN": {"on_each_member's_sign": {"agree": 2, "disagree": 0}, "on_each_pair's_order": {"agree": 1, "disagree": 0}, "mean_difference": 0.75, "mean_absolute_difference_as_percent_of_the_mean_size": 4.3, "mean_absolute_difference_in_changes_between_members_as_percent_of_their_mean_size": 19.4}}}, {"quantity": "the fall in the conductivity, as a mean over directions, at 300 K with 1e20 defects per cm³, in per cent", "methods_and_checks": ["Each value is from VASP's force constants in that method, our T-matrix for one defect, and phono3py's Boltzmann equation, with our own sum over the three lowest branches. HSE06 and PBEsol take part of their force constants from r²SCAN, so the three aren't independent. Scattering by free carriers is left out, and for dopants that give them the measured added resistivity is typically four times r²SCAN's. For other impurities r²SCAN's is typically off by a factor of 1.6, either way. Both missed our pass mark of 1.5. Defects nearly always lower the conductivity, so the tally of signs says little here."], "members": [{"member": "a charge of +3", "r²SCAN": 21.4, "HSE06": 20.9, "PBEsol": 21.7}, {"member": "a charge of +2", "r²SCAN": 15.5, "PBEsol": 17.0}], "agreement": {"margin": 1.0, "all methods": {"on_each_member's_sign": {"agree": 2, "disagree": 0}, "on_each_pair's_order": {"agree": 1, "disagree": 0}}, "PBEsol against r²SCAN": {"on_each_member's_sign": {"agree": 2, "disagree": 0}, "on_each_pair's_order": {"agree": 1, "disagree": 0}, "mean_difference": 0.9, "mean_absolute_difference_as_percent_of_the_mean_size": 4.9, "mean_absolute_difference_in_changes_between_members_as_percent_of_their_mean_size": 20.3}}}]}